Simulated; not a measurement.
{"formula": "CaSnWO6", "space_group": "P-31c", "property": "relaxed structure and formation energy", "method": {"name": "r²SCAN", "program": "dft", "known_error": "On oxides and halides in our tests, it missed measured formation enthalpies by 0.07 eV per atom and volumes by 1% on average. Its competing phases and elements may have used any of our builds. Put on one zero, their energies agreed within 0.13 meV per atom in nine of ten, but about one magnetic run in fifty ended in another state."}, "notes": ["A learned potential took the relaxation's first steps, and DFT finished it. No distortion of lower symmetry was looked for, except any that an order of spins or orbitals brings, so the crystal may be unstable against one.", "The values with spin–orbit coupling rest on a further run, with no atom moved. All the others leave it out.", "The hull is built from a list of measured and predicted phases of these elements, in the same method. Most of those were relaxed by a learned potential and then loosely by DFT, which in a few left the potential's cell as it was.", "In our tests the cohesive energies of 22 transition metals missed by 0.4 eV per atom on average, and a compound carries its elements' errors in proportion.", "Our list of phases has no other structure of this formula, so none was compared.", "In a wide-gap oxide of Ti, V, Nb, Ta, Mo or W, the gap in r²SCAN is typically 0 to 15% below the measured edge of absorption, by our tests."], "structure": {"cell": {"a": 5.296, "c": 9.887}, "sites": [["Ca", "2b", 0, 0, 0], ["Sn", "2c", "1/3", "2/3", 0.25], ["W", "2d", "2/3", "1/3", 0.25], ["O", "12i", 0.0189, 0.3803, 0.6408]], "relaxed_in": "r²SCAN", "before_relaxation": {"source": "a calculated one from the Alexandria database", "space_group": "P-31c", "cell": {"a": 5.373, "c": 10.052}, "sites": [["Ca", "2b", 0, 0, 0], ["Sn", "2c", "1/3", "2/3", 0.25], ["W", "2d", "2/3", "1/3", 0.25], ["O", "12i", 0.0182, 0.3781, 0.6408]]}}, "values": {"formation_energy_eV_per_atom": -2.405, "energy_above_hull_meV_per_atom": 135, "cohesive_energy_eV_per_atom": 5.78, "band_gap_eV": 3.11, "gap_is_direct": false, "least_direct_gap_eV": 3.21, "density_g_per_cm3": 6.07, "volume_Å3_per_atom": 13.34, "magnetic_order": "none", "formation_energy_with_spin_orbit_eV_per_atom": -2.396, "band_gap_with_spin_orbit_eV": 3.08, "least_direct_gap_with_spin_orbit_eV": 3.17, "dimensions_of_bonding": 3, "is_polar": false, "nearest_neighbours_Å": {"W–O": 1.93, "Sn–O": 2.06, "Ca–O": 2.41}, "neighbours": {"Ca": "6 O at 2.41 Å [CaO₆ octahedron]", "Sn": "6 O at 2.06 Å [SnO₆ octahedron, angles 77 to 95°]", "W": "6 O at 1.93 Å [WO₆ octahedron, angles 83 to 94°]", "O": "1 W at 1.93 Å, 1 Sn at 2.06 Å (W–O–Sn 100°) and 1 Ca at 2.41 Å"}, "shortest_distances_of_other_pairs_Å": {"Sn–W": 3.06, "Ca–Sn": 3.93, "Ca–W": 3.93}, "lowest_mixture_of_other_formulas": [{"formula": "CaWO4", "space_group": "I4_1/a", "share_of_atoms": 0.667, "formation_energy_eV_per_atom": -2.876, "structure_is_from": "the Materials Project"}, {"formula": "SnO2", "space_group": "P4_2/mnm", "share_of_atoms": 0.333, "formation_energy_eV_per_atom": -1.869, "structure_is_from": "the Materials Project"}], "energy_above_that_mixture_meV_per_atom": 135}, "notes_on_the_results": {"notes": ["Through its 6 O, Ca shares corners with 6 Sn and 6 W. Through its 6 O, Sn shares edges with 3 W, and corners with 6 Ca. Through its 6 O, W shares edges with 3 Sn, and corners with 6 Ca.", "The formation energy is relative to fcc Ca, grey Sn, bcc W and O₂ molecules.", "No moments survive from a start with parallel spins.", "The band gap is indirect, from a point near k = (0.65, −0.31, 0.43) to Γ. The least direct gap lies at Γ. Here k is in the reciprocal axes of the conventional cell."]}, "run_times": {"relaxation_and_ground_state": ["The learned potential PET-MAD, first guess at the structure, which DFT may not use (18 atoms): 13 s on 4 vCPUs (AMD EPYC).", "r²SCAN single point, 3 runs (18 atoms): from 8 s (32 k-points) to 16 s (196 k-points) on 4 vCPUs (AMD EPYC), summing to 34 s.", "r²SCAN relaxation (18 atoms, 48 k-points, 6 steps): 15 s on 4 vCPUs (AMD EPYC).", "r²SCAN single point with band energies (18 atoms, 48 k-points, bands at 52 k-points): 7 s on 16 vCPUs (AMD EPYC).", "r²SCAN single point with band energies (18 atoms, 48 k-points, bands at 15 k-points): 12 s on 4 vCPUs (AMD EPYC).", "r²SCAN+SOC single point with band energies (18 atoms, 32 k-points, bands at 11 k-points): 9 s on 16 vCPUs (AMD EPYC).", "Together these used 9.2 vCPU-minutes."]}}